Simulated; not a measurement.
{"formula": "Mg2InTaO6", "space_group": "R3", "property": "spin–orbit splittings at the band edges", "method": {"name": "r²SCAN with spin–orbit coupling", "program": "dft", "known_error": "In our tests on 11 semiconductors with no atom heavier than tellurium, r²SCAN's split-off energies were typically 5% under the measured ones (in Carrier and Wei, arXiv:cond-mat/0403409), while its gaps are usually too narrow, and its spin splittings have had only one test against measurement (Sakano et al., arXiv:1205.3005)."}, "notes": ["The bands, and so the gap, were made self-consistent with spin–orbit coupling, with no atom moved.", "Coordinates of k are in the reciprocal axes of the conventional cell.", "The remaining notes are on the crystal's structure and ground state.", "In a wide-gap oxide of Ti, V, Nb, Ta, Mo or W, the gap in r²SCAN is typically 0 to 15% below the measured edge of absorption, by our tests."], "values": {"r²SCAN_gap_without_the_coupling_eV": 4.46, "r²SCAN_gap_with_the_coupling_eV": 4.42, "valence_top_at": "near k = (0, 0, 0.75)", "conduction_bottom_at": "near k = (0.51, −0.49, 0.92)", "valence_spin_splitting_meV": 38, "conduction_spin_splitting_meV": 16, "conduction_spin_splitting_coefficient_α_eV_Å": 0.2}, "structure": {"cell": {"a": 5.241, "c": 14.131}, "sites": [["Mg", "3a", 0, 0, 0], ["Mg", "3a", 0, 0, 0.5003], ["In", "3a", 0, 0, 0.2135], ["Ta", "3a", 0, 0, 0.7071], ["O", "9b", 0.009, 0.7143, 0.6087], ["O", "9b", 0.0275, 0.3421, 0.7699]], "relaxed_in": "r²SCAN", "starting_structure": "a calculated one, made by putting other elements into a structure from the Materials Project or the Crystallography Open Database and relaxing it with the learned potential PET-OMat"}, "ground_state": {"method": "r²SCAN", "program": "dft", "energy_above_hull_meV_per_atom": 21, "magnetic_order": "none"}, "notes_on_the_results": {"notes": ["Without the coupling, neither edge is a threefold level that lies clear of the other bands, so no split-off energy is given.", "Spins at the valence edge: the band's two branches lie 38 meV apart, with their spins along [0 0 1]. The edge is a valley away from the k-points at which time reversal makes them meet, so it has no linear coefficient. Of such points the band comes nearest to the edge at the zone-boundary point k = (0, 0, 1.5), 50 meV lower, near which its branches part by 2αk, with α of 0.18 eV Å along [0 0 1] and next to nothing across it.", "Spins at the conduction edge: the band's two branches lie 16 meV apart. The edge lies 0.043 Å⁻¹ from the zone-boundary point k = (0, 0.5, 1), where time reversal makes them meet, and 2.9 meV lower than the band there. Near that point they part by 2αk, with a linear coefficient α of 0.20 eV Å roughly along [2 2 1], 0.17 roughly along [1 3 −1], and next to nothing at right angles to both. The spins mix Rashba's pattern with a radial one. Their component along any one axis makes up at most 58% of their squared length, with each direction of k weighted by its splitting squared. Rashba's pattern makes up 20% of the spins' squared length, with the same weights."]}, "run_times": {"this_property": ["r²SCAN+SOC single point with band energies (10 atoms, 98 k-points, with a search for the band edges over many further k-points): 21 s on 16 vCPUs (Intel Xeon)."]}}